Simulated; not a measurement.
{"formula": "HfPtCuGa", "space_group": "F-43m", "property": "Bader charges", "method": {"name": "r²SCAN, with Bader's analysis of the density", "program": "our DFT code", "known_error": "In our tests on over 100 crystals, our DFT code's and VASP's mean charges of an element differed by 0.01 e in the median, and by about 0.3 e at most, in perchlorates, where our DFT code's match a calculation with all the electrons."}, "notes": ["A Bader charge is not an oxidation state: in a salt it's usually smaller, and in an alloy it also counts how the atoms share the space.", "Our own script averages the atoms' charges, and gives any maximum of the density on a bond between two like atoms of a non-metal or metalloid to those atoms.", "Electrons between the atoms, as in an electride, count as an atom's unless the density has a maximum there.", "The values leave out spin–orbit coupling."], "structure": {"cell": {"a": 6.294}, "sites": [["Hf", "4a", 0, 0, 0], ["Pt", "4c", 0.25, 0.25, 0.25], ["Cu", "4d", 0.75, 0.75, 0.75], ["Ga", "4b", 0.5, 0.5, 0.5]], "relaxed_in": "r²SCAN", "starting_structure": "a calculated one from the Alexandria database"}, "values": {"mean_charges_e": {"Hf": 1.73, "Pt": -1.69, "Cu": -0.29, "Ga": 0.24}, "mean_basin_volumes_Å3": {"Hf": 12.7, "Pt": 22.2, "Cu": 13.6, "Ga": 13.8}}, "ground_state": {"method": "r²SCAN", "program": "our DFT code", "energy_above_hull_meV_per_atom": 117, "magnetic_order": "none"}, "run_times": {"this_property": ["Our DFT code, r²SCAN single point with Bader charges (4 atoms, 15×15×15 k-mesh): 42 s on 4 vCPUs (Intel Xeon)."]}}